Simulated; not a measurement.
{"formula": "Eu(NO3)3", "space_group": "P2_1/c", "property": "Mössbauer parameters", "of": {"nucleus": "151Eu"}, "method": {"name": "r²SCAN+rVV10", "program": "dft", "known_error": "In our tests its isomer shifts missed 26 measured ones by 1.3 mm/s on average, of a range of 14."}, "notes": ["The parameters are for atoms at rest. Velocities are for the γ ray of 21.54 keV. The coupling is eQVzz, for the ground level's tabulated quadrupole moment Q of +903 mb (Stone, IAEA, INDC(NDS)-0833, 2021).", "The isomer shift is against EuF₃, from the density at the nucleus by a straight line that is fitted to the measured shifts of 26 sites. It spreads the shifts of Eu(II) about half as widely again as they are measured. For Eu(III) it has held only in oxides and a fluoride. Beside Cl and Br, r²SCAN left that ion partly divalent, and its shift 4 mm/s too low. We haven't compared this nucleus's calculated couplings with measured ones.", "Spin–orbit coupling is left out, which can move the gradients at and beside Eu. In our tests it moved some heavy elements' by next to nothing, and Bi's in Bi₂Se₃ by over half.", "The gradients are those of the magnetic state, whose order, uneven filling of the orbitals or slight distortion can give a site a gradient or an asymmetry that the structure's symmetry forbids.", "The remaining notes are on the crystal's structure and ground state.", "r²SCAN puts Eu's filled 4f levels too high, which narrows the gap of a compound of divalent Eu or closes it, and its volume can be 5% too small. It also binds trivalent Eu too weakly, by about 0.6 eV for each Eu atom beyond its usual error, in our test against measurement.", "Beside the open 4f shell of trivalent Ce, Eu or Yb, the gap in r²SCAN+rVV10 usually opens at the 4f levels, and was 4 to 8 times too narrow in our tests on five oxides.", "r²SCAN+rVV10 can choose the wrong magnetic order, or give one to a crystal that really has none."], "caution": "The crystal's structure or ground state is in some doubt; see the notes after the results.", "structure": {"cell": {"a": 10.928, "b": 6.226, "c": 9.785, "beta": 93.58}, "sites": [["Eu", "4e", 0.2403, 0.179, 0.2119], ["N", "4e", 0.0054, 0.1171, 0.6668], ["N", "4e", 0.2915, 0.7267, 0.1933], ["N", "4e", 0.3835, 0.2121, 0.9687], ["O", "4e", 0.0438, 0.2463, 0.581], ["O", "4e", 0.0767, 0.0712, 0.7694], ["O", "4e", 0.098, 0.5385, 0.8485], ["O", "4e", 0.2207, 0.6841, 0.6044], ["O", "4e", 0.2652, 0.2244, 0.9589], ["O", "4e", 0.3179, 0.5332, 0.1837], ["O", "4e", 0.3368, 0.6636, 0.7908], ["O", "4e", 0.4328, 0.1536, 0.0794], ["O", "4e", 0.439, 0.2392, 0.3676]], "relaxed_in": "r²SCAN+rVV10", "starting_structure": "a calculated one from the Materials Project"}, "values": {"sites": {"Eu": {"isomer_shift_mm_per_s": -0.5, "quadrupole_coupling_mm_per_s": null}}}, "ground_state": {"method": "r²SCAN+rVV10", "program": "dft", "energy_above_hull_meV_per_atom": 0, "magnetic_order": "ferromagnetic", "kind_of_order_is_decided_in_this_method": false}, "notes_on_the_results": {"notes": ["At Eu the calculation gives a quadrupole coupling eQVzz of −13.56 mm/s, from Vzz = −10.8 at 24° to its shortest bond (to O) and η = 0.73, with Vzz in 10²¹ V/m².", "No quadrupole coupling is given as a value, since the f shell isn't half full, and this calculation can't be relied on for which of its orbitals are filled.", "No hyperfine field is given, since in our tests at Eu and Gd its contact part was 3 to 8 times the whole measured field.", "The remaining notes are on the crystal's structure and ground state.", "Its Eu has a moment of about 6 μB, which marks it as trivalent, or nearly so. The real trivalent ion has no moment in its ground state, since its orbital moment, which is left out here, cancels its spin. r²SCAN+rVV10 also puts its one empty majority-spin 4f level at or just above the Fermi level, which closes any real gap or makes it far too narrow.", "The magnetic order is undecided, since the lowest states are too close to rank with confidence."]}, "run_times": {"this_property": ["r²SCAN+rVV10 single point with electric field gradients (52 atoms, 64 k-points, spin-polarised): 2.3 min on 16 vCPUs (AMD EPYC)."]}}